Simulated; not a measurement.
{"material": "amorphous Ta₅₄Hf₂₅Zr₂₁ oxide", "nominal_atomic_percent": {"Hf": 7.65, "O": 69.42, "Ta": 16.51, "Zr": 6.42}, "how_its_cells_were_made": "The learned potential PET-MAD-S 1.6 cooled 6 melts of about 99 atoms (starting temperature 4300 to 4500 K) at 95 to 99 K/ps, with its pressure corrected to DFT's, to 45% of their starting temperature, and then to 300 K in a few ps. VASP, in r²SCAN+rVV10 without spin, then relaxed each glass's atoms and volume at 0 K. Springs kept the hot anions from pairing. So fast a quench leaves more disorder than a real glass has, and the composition may really crystallise or unmix.", "cell": "Number 1 of 6. One cell's values scatter about the glass's.", "atoms_in_the_cell": {"Hf": 8, "O": 68, "Ta": 16, "Zr": 6}, "structure": {"method": "A learned potential's quench, last relaxed in r²SCAN+rVV10 by our DFT code.", "cubic_cell_side_angstrom": 10.712, "positions_angstrom": {"Hf": [[5.67, 10.43, 2.04], [9.25, 0.28, 0.49], [9.67, 0.27, 7.62], [5.93, 10.55, 9.29], [0.88, 8.24, 3.67], [5.14, 4.57, 2.55], [7.37, 5.55, 10.51], [2.71, 3.14, 0.61]], "O": [[0.52, 10.45, 1.14], [9.6, 8.84, 3.48], [1.63, 4.78, 10.67], [7.16, 1.0, 4.66], [9.26, 6.28, 3.63], [5.84, 6.83, 10.2], [0.11, 3.73, 6.2], [0.09, 3.65, 8.74], [7.57, 7.49, 5.26], [5.99, 1.78, 2.13], [4.13, 0.17, 8.28], [1.28, 5.24, 4.26], [9.09, 8.09, 8.05], [6.89, 4.39, 1.37], [3.45, 8.47, 7.21], [8.52, 4.72, 8.96], [6.92, 6.76, 7.4], [2.94, 3.05, 9.0], [8.93, 2.11, 7.33], [9.9, 5.86, 6.88], [4.94, 7.05, 5.83], [8.1, 7.13, 1.16], [6.3, 3.83, 4.41], [6.38, 6.11, 3.54], [5.71, 8.25, 2.13], [2.02, 9.69, 9.51], [7.72, 10.4, 8.23], [10.12, 1.21, 4.87], [8.5, 2.58, 0.24], [5.76, 2.23, 6.96], [2.48, 1.33, 10.68], [5.92, 8.71, 8.42], [9.32, 1.05, 2.44], [2.82, 8.02, 4.32], [4.12, 2.05, 4.45], [1.65, 6.27, 7.66], [9.29, 9.06, 0.09], [7.12, 0.39, 0.33], [4.91, 9.76, 0.2], [8.82, 9.81, 6.1], [1.24, 0.98, 7.45], [2.92, 8.63, 1.41], [8.18, 4.65, 5.85], [9.79, 3.78, 3.74], [7.38, 9.79, 2.87], [5.5, 4.89, 6.95], [0.54, 7.42, 1.83], [3.41, 0.48, 2.09], [3.14, 3.69, 2.57], [0.64, 9.31, 7.25], [5.58, 1.81, 9.62], [1.71, 2.16, 4.01], [3.06, 10.46, 5.76], [10.02, 0.78, 9.51], [3.84, 5.33, 8.82], [4.21, 6.05, 1.6], [4.17, 5.09, 4.37], [5.99, 9.43, 5.95], [3.37, 7.53, 9.78], [0.57, 2.79, 1.42], [0.39, 7.18, 9.6], [1.34, 10.2, 3.7], [4.6, 10.08, 3.87], [9.56, 5.45, 0.39], [2.98, 3.54, 6.29], [6.28, 4.09, 9.65], [4.67, 3.43, 0.73], [0.25, 7.36, 5.41]], "Ta": [[2.72, 4.02, 4.45], [9.19, 3.96, 7.39], [10.17, 5.41, 4.93], [6.49, 5.77, 5.5], [9.99, 7.39, 0.51], [10.57, 2.21, 3.33], [2.91, 0.51, 3.92], [7.39, 8.68, 7.02], [2.53, 10.17, 7.75], [6.51, 2.53, 0.44], [2.2, 6.13, 9.43], [4.19, 8.77, 5.37], [2.24, 10.3, 0.59], [4.51, 7.69, 0.8], [5.88, 2.19, 5.13], [0.05, 7.5, 7.44]], "Zr": [[8.78, 10.56, 4.2], [4.95, 6.91, 8.03], [10.18, 3.66, 10.64], [4.86, 3.47, 8.35], [7.69, 7.68, 3.1], [1.56, 2.92, 7.53]]}}, "density": {"method": "The volume that VASP's r²SCAN+rVV10 gave after the learned potential's quench.", "known_error": "It was 4% from the measured density (root mean square) in 45 oxide glasses and dense films.", "g_per_cm3": 8.05}, "thermal_conductivity": {"method": "Calculated by the harmonic theory of Allen and Feldman, in r²SCAN+rVV10 without spin, by our plane-wave PAW DFT code. That relaxed the cell's atoms again at its volume, to 0.003 eV/Å, and found its force constants by perturbation theory, at 500 eV and Γ. They were interpolated to 4×4×4 wavevectors, with the long-ranged forces of the Born charges. A mode's diffusivity sums its couplings to the others by the heat flux, and we gave that sum's delta function a Gaussian's standard deviation of 1.1 meV, which is four spacings of the lower half of the modes. The modes have Bose–Einstein statistics, and the structure is frozen at every temperature. Anharmonicity, the long free paths of sound waves, any electrons' heat and a film's interfaces are left out.", "known_error": "It usually reads low, and it failed its check on films. For about 55 bulk oxide glasses at room temperature, it gave a median 0.8 of the measured value, and 0.65 to 1.1 for eight in ten. About a quarter of those were measured as diffusivities, which we multiplied by our own heat capacities. For 19 oxide and nitride films the median was 0.8 too, but that range was 0.5 to 1.6, and it predicted the changes between one laboratory's films no better than assuming none. In–Zn and In–Ga–Zn oxides read 0.45 to 0.75, and no oxide of Hf or Zr could be checked. Other temperatures are nearly unchecked, and the cold values can be much lower still, as Si₃N₄'s was at 100 K.", "at_300_k_w_per_m_k": 0.855, "along_x_y_and_z_at_300_k_w_per_m_k": [0.862, 0.866, 0.837], "by_temperature_w_per_m_k": {"100 K": 0.421, "150 K": 0.581, "200 K": 0.701, "250 K": 0.79, "300 K": 0.855, "400 K": 0.94, "500 K": 0.989, "600 K": 1.02}}, "dielectric_response": {"method": "Perturbation theory in r²SCAN+rVV10 by our DFT code, on a shifted 2×2×2 mesh, with the ions' part from the harmonic modes at Γ. One soft mode can dominate that part in a cell.", "known_error": "These weren't themselves checked against measurements. In 356 oxide cells both constants were a median 2% above those of a method in VASP, whose static constant erred by about 25% against measured oxides. That one was 1.6 to 1.8 times too high for five of nine films with much La or Zr, and only 0.4 to 0.6 of the four highest measured constants, those of Nb₂O₅, SrTa₂O₆, LaLuO₃ and a bismuth borate.", "electronic_dielectric_constant": 4.61, "static_dielectric_constant": 20.9, "mean_born_charges_e": {"Hf": 5.47, "O": -2.52, "Ta": 5.97, "Zr": 5.36}}, "run_times": ["r²SCAN+rVV10 relaxation, perturbation theory with a field and Allen–Feldman sums in our DFT code (98 atoms): 658 s on 16 vCPUs (AMD EPYC)."]}